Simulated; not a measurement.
{"formula": "Mn2VO5", "space_group": "C2/c", "property": "infrared spectrum", "method": {"name": "r²SCAN+U (U = 1.7 eV on Mn and 1 eV on V), from the harmonic vibrations at Γ and the Born charges, with those charges from Berry phases, and with the electronic permittivity in HSE06", "program": "dft", "known_error": "In our tests of r²SCAN on 200 measured infrared and Raman lines of 41 crystals, half of the frequencies were within 1.6% and nine in ten within 7%, soft ones worst, but no intensity was compared with a measurement; none of those tests was on a magnet."}, "notes": ["In our tests HSE06's electronic permittivity was 5% below the measured one in MnO, and 7 to 25% below PBEsol+U's in four oxides.", "By symmetry, the optical modes are 8Ag + 10Bg, seen in Raman spectra alone; and 13Au + 14Bu, seen in infrared spectra alone.", "Only a few kinds of bond are examined in naming a mode's motion, so it may also stretch others.", "The lines are at their harmonic, transverse frequencies. Stability away from Γ wasn't calculated. Intensities are areas, averaged over directions and for a mole of the formula as it's written. A relative one has the largest as 100, and is null where symmetry forbids the line. Brackets give the direction of the field that is absorbed. Only the main shares of the kinetic energy are given.", "The remaining notes are on the crystal's structure and ground state.", "In our tests on oxides, the gap in r²SCAN with a U missed measured ones by 0.5 eV on average, and was about as often too wide as too narrow.", "r²SCAN+U can choose the wrong magnetic order, or give one to a crystal that really has none."], "caution": "Some of these results are doubtful; see the notes after them.", "values": {"infrared_active_lines": 27, "strongest_line_cm-1": 766, "its_intensity_km_per_mol": 2173, "total_intensity_km_per_mol": 9422, "highest_polar_longitudinal_frequency_cm-1": 932, "lines": [{"frequency_cm-1": 84, "symmetry": "Bg", "relative_intensity": null, "raman_active": true, "kinetic_energy": "O 91%", "motion": "turns VO₄ groups"}, {"frequency_cm-1": 97, "symmetry": "Bu (⊥ b)", "relative_intensity": 4, "raman_active": false, "kinetic_energy": "Mn 68%, O 25%"}, {"frequency_cm-1": 100, "symmetry": "Au (∥ b)", "relative_intensity": 1, "raman_active": false, "kinetic_energy": "Mn 54%, O 41%"}, {"frequency_cm-1": 105, "symmetry": "Bu (⊥ b)", "relative_intensity": 0, "raman_active": false, "kinetic_energy": "Mn 61%, O 38%"}, {"frequency_cm-1": 120, "symmetry": "Au (∥ b)", "relative_intensity": 0, "raman_active": false, "kinetic_energy": "Mn 86%"}, {"frequency_cm-1": 140, "symmetry": "Bu (⊥ b)", "relative_intensity": 0, "raman_active": false, "kinetic_energy": "Mn 82%, O 16%"}, {"frequency_cm-1": 141, "symmetry": "Ag", "relative_intensity": null, "raman_active": true, "kinetic_energy": "O 78%, V 22%"}, {"frequency_cm-1": 142, "symmetry": "Bg", "relative_intensity": null, "raman_active": true, "kinetic_energy": "O 66%, V 34%", "motion": "shifts VO₄ groups"}, {"frequency_cm-1": 182, "symmetry": "Bu (⊥ b)", "relative_intensity": 0, "raman_active": false, "kinetic_energy": "Mn 56%, O 43%"}, {"frequency_cm-1": 183, "symmetry": "Au (∥ b)", "relative_intensity": 0, "raman_active": false, "kinetic_energy": "Mn 89%"}, {"frequency_cm-1": 204, "symmetry": "Bg", "relative_intensity": null, "raman_active": true, "kinetic_energy": "O 82%, V 18%", "motion": "turns VO₄ groups"}, {"frequency_cm-1": 222, "symmetry": "Ag", "relative_intensity": null, "raman_active": true, "kinetic_energy": "O 72%, V 28%"}, {"frequency_cm-1": 222, "symmetry": "Au (∥ b)", "relative_intensity": 5, "raman_active": false, "kinetic_energy": "Mn 54%, O 46%"}, {"frequency_cm-1": 223, "symmetry": "Bu (⊥ b)", "relative_intensity": 13, "raman_active": false, "kinetic_energy": "Mn 53%, O 25%, V 22%"}, {"frequency_cm-1": 240, "symmetry": "Au (∥ b)", "relative_intensity": 11, "raman_active": false, "kinetic_energy": "Mn 48%, O 34%, V 17%"}, {"frequency_cm-1": 271, "symmetry": "Bu (⊥ b)", "relative_intensity": 6, "raman_active": false, "kinetic_energy": "Mn 58%, O 41%", "motion": "stretches Mn–O"}, {"frequency_cm-1": 282, "symmetry": "Bg", "relative_intensity": null, "raman_active": true, "kinetic_energy": "O 65%, V 35%"}, {"frequency_cm-1": 287, "symmetry": "Au (∥ b)", "relative_intensity": 0, "raman_active": false, "kinetic_energy": "O 50%, Mn 47%"}, {"frequency_cm-1": 294, "symmetry": "Bu (⊥ b)", "relative_intensity": 6, "raman_active": false, "kinetic_energy": "O 57%, Mn 27%, V 16%"}, {"frequency_cm-1": 297, "symmetry": "Ag", "relative_intensity": null, "raman_active": true, "kinetic_energy": "O 100%", "motion": "stretches Mn–O"}, {"frequency_cm-1": 302, "symmetry": "Bg", "relative_intensity": null, "raman_active": true, "kinetic_energy": "O 85%, V 15%"}, {"frequency_cm-1": 308, "symmetry": "Ag", "relative_intensity": null, "raman_active": true, "kinetic_energy": "O 100%", "motion": "bends VO₄ groups"}, {"frequency_cm-1": 324, "symmetry": "Au (∥ b)", "relative_intensity": 9, "raman_active": false, "kinetic_energy": "Mn 68%, O 31%"}, {"frequency_cm-1": 337, "symmetry": "Bu (⊥ b)", "relative_intensity": 21, "raman_active": false, "kinetic_energy": "O 79%, Mn 17%", "motion": "stretches Mn–O"}, {"frequency_cm-1": 345, "symmetry": "Bu (⊥ b)", "relative_intensity": 2, "raman_active": false, "kinetic_energy": "O 74%, V 16%"}, {"frequency_cm-1": 356, "symmetry": "Au (∥ b)", "relative_intensity": 2, "raman_active": false, "kinetic_energy": "O 84%, Mn 16%", "motion": "bends VO₄ groups"}, {"frequency_cm-1": 366, "symmetry": "Ag", "relative_intensity": null, "raman_active": true, "kinetic_energy": "O 99%", "motion": "bends VO₄ groups"}, {"frequency_cm-1": 379, "symmetry": "Bg", "relative_intensity": null, "raman_active": true, "kinetic_energy": "O 85%, V 15%", "motion": "bends VO₄ groups"}, {"frequency_cm-1": 394, "symmetry": "Bu (⊥ b)", "relative_intensity": 8, "raman_active": false, "kinetic_energy": "O 69%, V 18%", "motion": "bends VO₄ groups"}, {"frequency_cm-1": 406, "symmetry": "Au (∥ b)", "relative_intensity": 0, "raman_active": false, "kinetic_energy": "O 81%", "motion": "bends VO₄ groups"}, {"frequency_cm-1": 408, "symmetry": "Au (∥ b)", "relative_intensity": 7, "raman_active": false, "kinetic_energy": "Mn 54%, O 45%", "motion": "stretches Mn–O"}, {"frequency_cm-1": 419, "symmetry": "Bu (⊥ b)", "relative_intensity": 21, "raman_active": false, "kinetic_energy": "Mn 53%, O 39%", "motion": "stretches Mn–O"}, {"frequency_cm-1": 436, "symmetry": "Bg", "relative_intensity": null, "raman_active": true, "kinetic_energy": "O 93%", "motion": "bends VO₄ groups"}, {"frequency_cm-1": 437, "symmetry": "Ag", "relative_intensity": null, "raman_active": true, "kinetic_energy": "O 87%", "motion": "bends VO₄ groups"}, {"frequency_cm-1": 468, "symmetry": "Au (∥ b)", "relative_intensity": 2, "raman_active": false, "kinetic_energy": "O 65%, Mn 28%", "motion": "bends VO₄ groups"}, {"frequency_cm-1": 502, "symmetry": "Bu (⊥ b)", "relative_intensity": 84, "raman_active": false, "kinetic_energy": "O 87%", "motion": "stretches Mn–O"}, {"frequency_cm-1": 525, "symmetry": "Bg", "relative_intensity": null, "raman_active": true, "kinetic_energy": "O 93%", "motion": "stretches Mn–O"}, {"frequency_cm-1": 760, "symmetry": "Ag", "relative_intensity": null, "raman_active": true, "kinetic_energy": "O 67%, V 33%", "motion": "stretches V–O antisymmetrically"}, {"frequency_cm-1": 760, "symmetry": "Bg", "relative_intensity": null, "raman_active": true, "kinetic_energy": "O 67%, V 33%", "motion": "stretches V–O antisymmetrically"}, {"frequency_cm-1": 766, "symmetry": "Bu (⊥ b)", "relative_intensity": 100, "raman_active": false, "kinetic_energy": "O 69%, V 31%", "motion": "stretches V–O antisymmetrically"}, {"frequency_cm-1": 782, "symmetry": "Au (∥ b)", "relative_intensity": 67, "raman_active": false, "kinetic_energy": "O 71%, V 29%", "motion": "stretches V–O antisymmetrically"}, {"frequency_cm-1": 835, "symmetry": "Bu (⊥ b)", "relative_intensity": 52, "raman_active": false, "kinetic_energy": "O 71%, V 28%", "motion": "stretches V–O antisymmetrically"}, {"frequency_cm-1": 857, "symmetry": "Bg", "relative_intensity": null, "raman_active": true, "kinetic_energy": "O 72%, V 28%", "motion": "stretches V–O antisymmetrically"}, {"frequency_cm-1": 873, "symmetry": "Ag", "relative_intensity": null, "raman_active": true, "kinetic_energy": "O 98%", "motion": "stretches V–O symmetrically"}, {"frequency_cm-1": 882, "symmetry": "Au (∥ b)", "relative_intensity": 8, "raman_active": false, "kinetic_energy": "O 95%", "motion": "stretches V–O"}]}, "structure": {"cell": {"a": 7.706, "b": 8.265, "c": 7.169, "beta": 120.38}, "sites": [["Mn", "4a", 0, 0, 0], ["Mn", "4c", 0.25, 0.25, 0], ["V", "4e", 0, 0.3857, 0.25], ["O", "4e", 0, 0.9052, 0.25], ["O", "8f", 0.0181, 0.2627, 0.072], ["O", "8f", 0.2086, 0.4884, 0.8657]], "relaxed_in": "r²SCAN+U (U = 1.7 eV on Mn and 1 eV on V)", "starting_structure": "a calculated one from the Alexandria database"}, "ground_state": {"method": "r²SCAN+U", "program": "dft", "energy_above_hull_meV_per_atom": 35, "magnetic_order": "antiferromagnetic"}, "notes_on_the_results": {"notes": ["The second strongest line, at 502 cm⁻¹, is 84% as strong as the strongest, so a small error could make them change places.", "The Born charges, as means over directions and each element's atoms, are 3.39 for Mn, 4.28 for V and −2.21 for O. A line's dipole needn't follow from the mean Born charges, since their principal values run from 2.23 to 5.43 for Mn and from −4.81 to −0.79 for O."]}, "run_times": {"this_property": ["r²SCAN+U finite-difference Γ-point phonons with their ground state (16 atoms, 128 k-points, spin-polarised): 24 min on 16 vCPUs (Intel Xeon).", "r²SCAN+U single point with Berry-phase polarisation, 27 runs (16 atoms, 294 k-points, spin-polarised): 36 s to 3.1 min each on 16 vCPUs, summing to 48 min.", "HSE06 single point (16 atoms, 45 k-points, spin-polarised): 4.6 min on 16 vCPUs (Intel Xeon).", "HSE06 DFPT permittivity and Born charges with their ground state (16 atoms, 45 k-points, further k-points of its own for the field's response, spin-polarised): 4.9 min on 32 vCPUs (AMD EPYC).", "Together these used 23 vCPU-hours."]}}